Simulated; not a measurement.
{"formula": "BaSiO3", "space_group": "C2/c", "property": "band gap under pressure", "method": {"name": "r²SCAN, from cells of slightly less and more volume with the shape and atoms relaxed, at 0 K", "program": "dft", "known_error": "In our tests of r²SCAN on nine mostly stiff crystals without moments, the gap's dE/d ln V was on average 1.0 eV from the measured one and its dE/dP 7 meV per GPa, though a soft crystal's error per GPa can be many times that."}, "notes": ["The remaining notes are on the crystal's structure and ground state.", "The gap in r²SCAN is typically 20 to 30% too narrow, by our tests."], "structure": {"cell": {"a": 7.499, "b": 13.004, "c": 21.064, "beta": 90.51}, "sites": [["Ba", "4a", 0, 0, 0], ["Ba", "4e", 0, 0.0074, 0.25], ["Ba", "4e", 0, 0.3308, 0.25], ["Ba", "4e", 0, 0.6567, 0.25], ["Ba", "8f", 0.0136, 0.3371, 0.5004], ["Si", "8f", 0.0734, 0.1682, 0.6267], ["Si", "8f", 0.2139, 0.2122, 0.1233], ["Si", "8f", 0.2143, 0.4511, 0.125], ["O", "8f", 0.0646, 0.0666, 0.874], ["O", "8f", 0.0646, 0.2697, 0.8749], ["O", "8f", 0.1304, 0.3319, 0.124], ["O", "8f", 0.1618, 0.1607, 0.1896], ["O", "8f", 0.1631, 0.1619, 0.0565], ["O", "8f", 0.1621, 0.4981, 0.6912], ["O", "8f", 0.1639, 0.4967, 0.5586], ["O", "8f", 0.1761, 0.1673, 0.5605], ["O", "8f", 0.175, 0.1689, 0.6936]], "relaxed_in": "r²SCAN", "starting_structure": "a calculated one from the Alexandria database"}, "values": {"gap_slope_with_pressure_meV_per_GPa": 69.0, "gap_slope_with_log_volume_eV": -4.62, "least_direct_gap_slope_with_log_volume_eV": -4.73, "hydrostatic_bulk_modulus_GPa": 66.9}, "ground_state": {"method": "r²SCAN", "program": "dft", "energy_above_hull_meV_per_atom": 0, "band_gap_eV": 5.2, "magnetic_order": "none"}, "notes_on_the_results": {"notes": ["With 2% less and more volume (steps of 0.02 in ln V), and the shape and atoms relaxed, the pressure changes by +1.41 and −1.27 GPa, which is a bulk modulus of 66.9 GPa. Each 1% of volume changes a by 0.44%, b by 0.43% and c by 0.13%, and the angles too.", "The r²SCAN gap changes by +92 meV when squeezed and by −93 meV when stretched, so dE/d ln V is −4.62 eV and dE/dP is 69.0 meV per GPa.", "The least direct gap changes by +94 meV when squeezed and by −95 meV when stretched, so its dE/d ln V is −4.73 eV and its dE/dP is 70.7 meV per GPa."]}, "run_times": {"this_property": ["r²SCAN relaxation in a fixed cell, 7 runs (60 atoms, 48 k-points): from 61 s (3 steps) to 2.6 min (6 steps) on 16 vCPUs (Intel Xeon), summing to 10 min.", "r²SCAN single point with band energies, 3 runs (60 atoms, 9 k-points, bands at 26 k-points): 21 to 40 s each on 16 vCPUs (Intel Xeon), summing to 92 s.", "Together these used 3.2 vCPU-hours."]}}